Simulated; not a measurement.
{"formula": "Cu2NpBr6", "space_group": "P2_1/c", "property": "magnetic ground state among collinear orders", "method": {"name": "r²SCAN+U+rVV10 (U = 3 eV on Cu)", "program": "dft", "known_error": "It can choose the wrong order, or give one to a crystal that really has none, and on three antiferromagnets of divalent Cu in our tests, r²SCAN with a U made the strongest coupling 1.3 to 1.9 times the measured one."}, "notes": ["The moments are spins alone, and a site's is that within a sphere whose radius is about 0.4 of its atom's shortest bond.", "The values with spin–orbit coupling rest on a further run, with no atom moved and the spins started along c. All the others leave it out. A small change in an actinide's spin doesn't show that the coupling matters little.", "A partly filled 5f shell has several states in r²SCAN, and a calculation can end in one that is up to 0.1 eV per atom above the lowest, with another gap and another ranking of the magnetic orders.", "The moments on neptunium are the spins alone, without the orbital moment, which opposes the spin and is usually as large or larger. The real moments on neptunium, and their order, may be quite different, or they may vanish.", "r²SCAN puts the filled 5f levels of neptunium too high and the empty ones too low, so the real gap may be much wider than r²SCAN's, as it was by 1.5 to 2 eV in our tests of three dioxides."], "caution": "Some of these results are doubtful; see the notes after them.", "structure": {"cell": {"a": 6.55, "b": 6.719, "c": 13.373, "beta": 117.86}, "sites": [["Cu", "4e", 0.551, 0.0996, 0.1058], ["Np", "2a", 0, 0, 0], ["Br", "4e", 0.0582, 0.682, 0.3278], ["Br", "4e", 0.2529, 0.1738, 0.4947], ["Br", "4e", 0.4045, 0.6782, 0.6621]], "relaxed_in": "r²SCAN+U+rVV10 (U = 3 eV on Cu)", "starting_structure": "a calculated one from the Alexandria database"}, "values": {"magnetic_order": "antiferromagnetic", "kind_of_order_is_decided_in_this_method": true, "net_moment_μB_per_formula_unit": 0.0, "site_moments_μB": {"Np": [3.01, -3.01]}, "with_spin_orbit": {"sizes_of_spin_moments_μB": {"Np": 2.85}}, "without_it_on_the_same_k_points": {"sizes_of_spin_moments_μB": {"Np": 3.01}}, "list_of_orders": [{"order": "the ground state's order (spins opposed in all of the Np–Np pairs at 6.55 Å, none at 6.72 Å and all at 7.48 Å)", "energy_meV_per_magnetic_atom": -0.6}, {"order": "spins opposed in all of the Np–Np pairs at 6.55 Å, none at 6.72 Å and none at 7.48 Å", "energy_meV_per_magnetic_atom": -0.5}, {"order": "spins opposed in none of the Np–Np pairs at 6.55 Å, all at 6.72 Å and half at 7.48 Å", "energy_meV_per_magnetic_atom": -0.5}, {"order": "spins opposed in all of the Np–Np pairs at 6.55 Å, all at 6.72 Å and half at 7.48 Å", "energy_meV_per_magnetic_atom": -0.5}, {"order": "parallel spins", "energy_meV_per_magnetic_atom": 0}]}, "ground_state": {"method": "r²SCAN+U+rVV10", "program": "dft", "energy_above_hull_meV_per_atom": 0}, "notes_on_the_results": {"notes": ["By their coarse meshes of k-points, the list's energies can be several meV off.", "The lowest orders that were compared lie within 1 meV per magnetic atom of each other, so in this method the crystal would order only below about 10 K, if at all, unless other pairs of spins couple more strongly.", "The crystal's relaxation moved far from the starting structure.", "Spins are opposed in all of the Np–Np pairs at 6.55 Å and in none at 6.72 Å. The spins form alternating (1 0 −2) layers, 5.7 Å apart. With its spins parallel, the net moment is 3.00 μB per formula unit, which counts the spin outside the spheres too.", "This is the lowest state found from 13 collinear starts. The list's distances and energies, per Np, are from rougher runs with fewer k-points, on the structure relaxed from parallel spins. With the full k-points, and relaxed only where that promised a gain, this state lies 0.6 meV per Np below parallel spins. Relaxing this order promised next to no gain, so its structure is the one to which the parallel start relaxed. The list leaves out further states, from −0.3 up."]}}